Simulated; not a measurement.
{"formula": "PdGeBi", "space_group": "C2/m", "property": "Bader charges", "method": {"name": "r²SCAN, with Bader's analysis of the density", "program": "our DFT code", "known_error": "In our tests on over 100 crystals, our DFT code's and VASP's mean charges of an element differed by 0.01 e in the median, and by about 0.3 e at most, in perchlorates, where our DFT code's match a calculation with all the electrons."}, "notes": ["A Bader charge is not an oxidation state: in a salt it's usually smaller, and in an alloy it also counts how the atoms share the space.", "Our own script averages the atoms' charges, and gives any maximum of the density on a bond between two like atoms of a non-metal or metalloid to those atoms.", "Electrons between the atoms, as in an electride, count as an atom's unless the density has a maximum there.", "The values leave out spin–orbit coupling."], "values": {"mean_charges_e": {"Pd": -0.58, "Ge": 0.25, "Bi": 0.33}, "mean_basin_volumes_Å3": {"Pd": 20.5, "Ge": 18.7, "Bi": 28.0}}, "structure": {"cell": {"a": 8.777, "b": 4.039, "c": 7.644, "beta": 97.08}, "sites": [["Pd", "4i", 0.1856, 0, 0.2652], ["Ge", "4i", 0.3664, 0, 0.5488], ["Bi", "4i", 0.1343, 0, 0.866]], "relaxed_in": "r²SCAN", "starting_structure": "a calculated one from the Alexandria database"}, "ground_state": {"method": "r²SCAN", "program": "our DFT code", "energy_above_hull_meV_per_atom": 110, "magnetic_order": "none"}, "run_times": {"this_property": ["Our DFT code, r²SCAN single point with Bader charges (6 atoms, 675 k-points): 41 s on 4 vCPUs (Intel Xeon)."]}}